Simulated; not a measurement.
{"formula": "TiNb14V", "space_group": "P4/mmm", "property": "electric field gradients and quadrupole couplings", "method": {"name": "r²SCAN", "program": "dft", "known_error": "In our tests on 74 crystals, none a known magnet or with a U, 83 quadrupole couplings lay typically 10% from the measured ones, but small ones can be far off, and in four salts with nearly degenerate d orbitals Fe's Mössbauer splittings were mostly 1.6 to 3 times too large."}, "notes": ["The gradients are those of the magnetic state, whose order, uneven filling of the orbitals or slight distortion can give a site a gradient or an asymmetry that the structure's symmetry forbids. An NQR line leaves out the hyperfine field of that order, which would split it.", "The remaining notes are on the crystal's structure and ground state.", "r²SCAN can give a metal moments that are too large, or that the real one lacks, and can choose the wrong order."], "caution": "Some of these results are doubtful; see the notes after them.", "structure": {"cell": {"a": 6.585, "c": 6.555}, "sites": [["Ti", "1a", 0, 0, 0], ["Nb", "1b", 0, 0, 0.5], ["Nb", "1d", 0.5, 0.5, 0.5], ["Nb", "2e", 0, 0.5, 0.5], ["Nb", "2f", 0, 0.5, 0], ["Nb", "8r", 0.252, 0.252, 0.2495], ["V", "1c", 0.5, 0.5, 0]], "relaxed_in": "r²SCAN", "starting_structure": "a calculated one from the Alexandria database"}, "values": {"sites": null}, "ground_state": {"method": "r²SCAN", "program": "dft", "energy_above_hull_meV_per_atom": 22, "magnetic_order": "antiferromagnetic"}, "notes_on_the_results": {"notes": ["The gradients are for atoms at rest. Vzz is the tensor's principal value of largest size, in 10²¹ V/m², and η its asymmetry. C_Q is the size of eQVzz/h, for ⁹³Nb, which has spin 9/2 and Q = −320 mb (Stone, IAEA, INDC(NDS)-0833, 2021). A site's number counts its element's sites in the structure's order. None is given as a value, since a gradient at Nb didn't settle.", "At Nb1, Vzz = +0.57 along c and η = 0, so ⁹³Nb has C_Q = 4.41 MHz and its highest NQR line at 0.735 MHz. A coarser mesh of k-points changes it by 13%.", "The gradient at Nb2 didn't settle, since its Vzz of about +0.48 changes by 0.18 on a coarser mesh of k-points.", "At Nb3, Vzz = −1.71 along c and η = 0.03, so ⁹³Nb has C_Q = 13.3 MHz and its highest NQR line at 2.21 MHz. A coarser mesh of k-points changes it by 11%.", "The gradient at Nb4 didn't settle, since its Vzz of about −0.54 changes by 0.40 on a coarser mesh of k-points.", "At Nb5, Vzz = +1.31 along its bonds to Nb and Ti and η = 0.58, so ⁹³Nb has C_Q = 10.1 MHz and its highest NQR line at 1.64 MHz. A coarser mesh of k-points changes it by 11%.", "By Löwdin's projections, Nb1's d orbitals hold 4.37 electrons, and dxy + dx²−y² − (dxz + dyz)/2 − dz² is +0.01, with z along the axis of Vzz; Nb3's d orbitals hold 4.37 electrons, and dxy + dx²−y² − (dxz + dyz)/2 − dz² is 0.00, with z along the axis of Vzz; Nb5's d orbitals hold 4.38 electrons, and dxy + dx²−y² − (dxz + dyz)/2 − dz² is −0.01, with z along the axis of Vzz. These counts move charge from anions to cations, so they compare only between sites with like neighbours, and to about 0.03 electron. A positive imbalance makes Vzz more positive, but uneven p orbitals, which aren't counted, often outweigh it.", "Vzz at other sites: Ti +0.75, V +0.64.", "At another element's site that isn't called unsure, a coarser mesh of k-points may change the gradient by up to a quarter, or by 0.04 × 10²¹ V/m² where it is small."]}, "run_times": {"this_property": ["r²SCAN single point with electric field gradients, 2 runs (32 atoms, spin-polarised): 43 s (5×5×5 k-mesh) and 67 s (192 k-points) on 16 vCPUs (AMD EPYC).", "r²SCAN single point (32 atoms, 7×7×7 k-mesh, spin-polarised): 2.2 min on 16 vCPUs (AMD EPYC).", "Together these used 65 vCPU-minutes."]}}